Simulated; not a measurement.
{"formula": "Al2SbAs", "space_group": "P-4m2", "property": "a dopant's or impurity's charge states, levels and formation energy", "of": {"defect": "interstitial N"}, "series": ["Guests between the atoms in Al2SbAs (P-4m2)", "N between the atoms in different crystals"], "results": {"r²SCAN+rVV10": {"method": {"name": "r²SCAN+rVV10 supercell at one k-point, searched from several starting structures in PBEsol, corrected for its size, and set against HSE06's band edges, with the energies of the states that are stable or nearly so from a larger supercell of 96 atoms at four k-points", "program": "VASP 6.6.1 for the supercells and the alignment of the band edges, and our DFT code for the host's permittivities, gap in HSE06 and competing phases, with our own scripts for the search, the relaxations and the size correction", "known_error": "As it's run here, against 10 measured levels of interstitials (all in Si or Ge), this method was 0.08 eV off on average, or 7% of the gap (18% at worst), where guessing mid-gap is 27% off. Any that it didn't find in the gap (2) count as at its edge. That passed our mark. The tests of the method as it's run here weren't blind: the calculation, and our rules for which values count, were refined after results on those cases had been seen, though nothing was fitted to them. Formation energies were checked only for 8 interstitial 3d metals in Si, and were 0.43 eV (16%) from measured ones on average, and mostly too low.", "formation_energies": "They are VASP's, all raised by 0.15 eV, which is our DFT code's difference from it on single points at a charge of 0, each with its own elements. That is because VASP's PAW files here are lighter."}, "values": {"host_band_gap_in_HSE06_eV": 1.33, "stable_charges": [1, 0, -2, -3], "transition_levels": [{"charges": "+1/0", "above_valence_band_eV": 0.35, "below_conduction_band_eV": 0.98}, {"charges": "0/-2", "above_valence_band_eV": 0.93, "below_conduction_band_eV": 0.4}, {"charges": "-2/-3", "above_valence_band_eV": 1.1}], "formation_energy_with_fermi_level_at_valence_band_top_eV": {"+2": 4.07, "+1": 3.52, "0": 3.87, "-1": 5.37, "-2": 5.73, "-3": 6.83}, "formation_energy_with_fermi_level_in_mid_gap_eV": 3.87, "growth_for_these_energies": {"favours_the_defect": "most", "chemical_potentials_from_elements_at_0_K_eV": {"N": -2.87}, "in_equilibrium_with": ["the phases into which the crystal would decompose, in its place", "elemental Sb", "solid AlSb from the Materials Project", "solid AlN from the Materials Project"]}, "unpaired_electrons": {"+1": 0, "0": 1, "-2": 1, "-3": 0}}, "bader_charges": {"method": "Bader's partition of r²SCAN+rVV10's density in our DFT code, on VASP's structures and spins, in units of e. They are usually much smaller than formal charges.", "by_the_cell's_charge": {"+1": {"guest": -2.08, "nearest_neighbours": [{"element": "Al", "count": 2, "mean_charge": 2.18, "in_the_perfect_crystal": 1.99}, {"element": "Sb", "count": 1, "mean_charge": -0.11, "in_the_perfect_crystal": -1.91}]}, "0": {"guest": -2.07, "nearest_neighbours": [{"element": "Al", "count": 2, "mean_charge": 2.19, "in_the_perfect_crystal": 1.99}, {"element": "Sb", "count": 1, "mean_charge": -0.36, "in_the_perfect_crystal": -1.91}]}, "−2": {"guest": -2.47, "nearest_neighbours": [{"element": "Al", "count": 4, "mean_charge": 2.1, "in_the_perfect_crystal": 1.99}]}, "−3": {"guest": -2.46, "nearest_neighbours": [{"element": "Al", "count": 4, "mean_charge": 2.12, "in_the_perfect_crystal": 1.98}]}}}, "second_code": {"method": "Our DFT code repeated the stable states in r²SCAN+rVV10 as single points on VASP's structures and spins, with its own PAW files and its own energies of the elements. It then searched each for a lower electronic state, with the spin free and the atoms held. The structures, the band edges, any change in a larger supercell and any hydrogen-like estimate are taken from the first calculation, so those aren't checked.", "levels_above_valence_band": {"(+1/0)": {"VASP_eV": 0.35, "dft_eV": 0.36, "difference_as_percent_of_the_gap": 0.7}, "(0/−2)": {"VASP_eV": 0.93, "dft_eV": 0.95, "difference_as_percent_of_the_gap": 1.4}, "(−2/−3)": {"VASP_eV": 1.1, "dft_eV": 1.09, "difference_as_percent_of_the_gap": -0.9}}, "formation_energy_from_the_elements_in_mid_gap": {"dft_eV": 1.0, "difference_as_percent": 17.9}, "search_by_charge": {"+1": "It found no state more than 0.05 eV lower.", "0": "It found no state more than 0.05 eV lower.", "−2": "It found no state more than 0.05 eV lower.", "−3": "It found no state more than 0.05 eV lower."}}, "g0w0": {"method": "Our DFT code ran G₀W₀ from r²SCAN, without spin–orbit coupling, on the host's own cell, with a k-mesh of 4×4×3, and on the defect's closed shells, with the supercell's 48 sites and one k-point. A closed shell's quasiparticle gives the level with the atoms held, and our own code corrects that for the cell's size, taking its charge as a point. VASP's energy of the relaxation that follows is added where an electron leaves, and subtracted where one arrives. A level that takes several electrons at once is the mean of its steps. These levels weren't converged in the cell's size or checked against measurements, and a d or f level can depend strongly on the functional from which G₀W₀ starts.", "host's_gap_eV": 1.6, "levels": {"(+1/0)": {"r²SCAN+rVV10's_level_as_percent_of_HSE06's_gap": 27, "G₀W₀'s_level_above_its_valence_band_eV": 0.45, "as_percent_of_its_gap": 28, "steps": [{"from_charge": 1, "to_charge": 0, "G₀W₀'s_level_with_the_atoms_held_eV": 0.86, "r²SCAN+rVV10's_relaxation_energy_eV": 0.4, "change_in_a_larger_supercell_eV": -0.02}]}, "(−2/−3)": {"r²SCAN+rVV10's_level_as_percent_of_HSE06's_gap": 83, "G₀W₀'s_level_above_its_valence_band_eV": 1.2, "as_percent_of_its_gap": 75, "steps": [{"from_charge": -3, "to_charge": -2, "G₀W₀'s_level_with_the_atoms_held_eV": 1.17, "r²SCAN+rVV10's_relaxation_energy_eV": 0.12, "change_in_a_larger_supercell_eV": -0.09}]}}}}, "HSE06": {"method": {"name": "HSE06 supercell at one k-point, with the atoms relaxed from where r²SCAN+rVV10 left them after a search in PBEsol, and corrected for its size, with r²SCAN+rVV10's changes of energy in a larger supercell of 96 atoms at four k-points", "program": "Our DFT code, after the semilocal runs in VASP 6.6.1, with our own scripts for the search, the relaxations and the size correction", "known_error": "As it's run here, against 9 measured levels of interstitials (all in Si or Ge), this method was 0.13 eV off on average, or 12% of the gap (28% at worst), where guessing mid-gap is 26% off. Any that it didn't find in the gap (2) count as at its edge. That missed our pass mark, since it lacked over a fifth of the levels. It gave no value for 1 more. The tests of the method as it's run here weren't blind: the calculation, and our rules for which values count, were refined after results on those cases had been seen, though nothing was fitted to them."}, "values": {"host_band_gap_eV": 1.34, "stable_charges": [1, 0, -2, -3], "transition_levels": [{"charges": "+1/0", "above_valence_band_eV": 0.35, "below_conduction_band_eV": 0.99}, {"charges": "0/-2", "above_valence_band_eV": 0.97, "below_conduction_band_eV": 0.37}, {"charges": "-2/-3", "above_valence_band_eV": 0.99, "below_conduction_band_eV": 0.35}]}}, "DD-RSH-CAM": {"method": {"name": "DD-RSH-CAM supercell at one k-point, with the atoms relaxed from where r²SCAN+rVV10 left them after a search in PBEsol, and corrected for its size, with r²SCAN+rVV10's changes of energy in a larger supercell of 96 atoms at four k-points", "program": "Our DFT code, after the semilocal runs in VASP 6.6.1, with our own scripts for the search, the relaxations and the size correction", "known_error": "As it's run here, against 9 measured levels of interstitials (all in Si or Ge), this method was 0.23 eV off on average, or 20% of the gap (54% at worst), and mostly too high, where guessing mid-gap is 26% off. Any that it didn't find in the gap (2) count as at its edge. That missed our pass mark, since it lacked over a fifth of the levels. It gave no value for 1 more. The tests of the method as it's run here weren't blind: the calculation, and our rules for which values count, were refined after results on those cases had been seen, though nothing was fitted to them."}, "values": {"host_band_gap_eV": 1.42, "stable_charges": [1, 0, -2, -3], "transition_levels": [{"charges": "+1/0", "above_valence_band_eV": 0.41, "below_conduction_band_eV": 1.01}, {"charges": "0/-2", "above_valence_band_eV": 0.98, "below_conduction_band_eV": 0.45}, {"charges": "-2/-3", "above_valence_band_eV": 1.05, "below_conduction_band_eV": 0.37}]}}}, "formation_energy_from_the_elements_in_mid_gap": {"about": "The guest comes from its element at 0 K, and any atom that it replaces returns to its own, so no compound limits their chemical potentials. The Fermi level is in the middle of HSE06's gap, and each method has its own lowest charge there. The elements have r²SCAN's structures and magnetic orders in each method, but for weak moments and moves worth under 0.05 eV, and any change that r²SCAN found in a larger supercell is added in each. Unless it's noted otherwise, the r²SCAN and rev-vdW-DF2 values are VASP's, shifted by our DFT code's difference from it on single points in r²SCAN. The HSE06 value comes from the same code and supercells as its levels, with no dispersion forces. The rev-vdW-DF2 value comes from single points in VASP on r²SCAN's structures and spins, at each charge within 0.5 eV of the lowest in r²SCAN. HSE06's and rev-vdW-DF2's formation energies haven't been checked against measurements.", "r²SCAN+rVV10": {"program": "VASP, shifted towards our DFT code", "charge": 0, "energy_eV": 1.0}, "HSE06": {"program": "our DFT code", "charge": 0, "energy_eV": 1.4, "by_charge_with_fermi_level_at_valence_band_top_eV": {"+1": 1.05, "0": 1.4, "−2": 3.35, "−3": 4.33}}, "rev-vdW-DF2": {"program": "VASP, shifted towards our DFT code", "charge": 0, "energy_eV": 1.05}, "agreement": {"on_the_sign": "they agree", "spread_eV": 0.4, "spread_as_percent_of_the_mean_size": 35}}, "explaining_quantities": {"about": "These are for the first supercell, and the charges that came out stable, except those whose energy is only an estimate. Each functional relaxes from the last one's structure, and stops once it's predicted to gain under 8 meV more (16 in r²SCAN, after its first step), so distances may be a few hundredths of an Å off its own minimum, or still the last one's. One k-point can split bonds that should be equal, by as much as 6% for a soft centre in a narrow gap, and so a splitting of that size doesn't show a real distortion. A guest's move off its site may be false too. Orbitals are Kohn–Sham ones at the supercell's one k-point, which misses the band edges, and count from that functional's own valence-band top with no correction for the cell's charge, so they aren't transition levels. The nearest atoms needn't all be bonded.", "host_band_edges_on_r²SCAN+rVV10's_structure_with_the_mean_potentials_aligned": {"r²SCAN+rVV10": {"valence_band_top_eV": 0.0, "conduction_band_bottom_eV": 1.02}, "HSE06": {"valence_band_top_eV": -0.25, "conduction_band_bottom_eV": 1.08}}, "host_static_permittivity_in_r²SCAN_principal_values": [11.1, 11.1, 11.2], "r²SCAN+rVV10": {"moments_and_shares": "within VASP's atomic spheres", "by_charge": {"+1": {"nearest_atoms_Å": {"Al": [1.81, 1.82], "Sb": [2.02], "As": [3.44]}, "largest_move_of_a_host_atom_Å": 0.84, "the_cell's_moment_μB": 0, "highest_filled_orbital": {"eV": -0.31, "percent_on_the_guest": 15}, "lowest_empty_orbital": {"eV": 0.58, "percent_on_the_guest": 2}}, "0": {"nearest_atoms_Å": {"Al": [1.81, 1.82], "Sb": [2.04], "As": [3.46]}, "largest_move_of_a_host_atom_Å": 0.81, "the_cell's_moment_μB": 1, "moment_on_the_guest_μB": 0.02, "highest_filled_orbital": {"eV": 0.12, "percent_on_the_guest": 4}, "lowest_empty_orbital": {"eV": 0.89, "percent_on_the_guest": 5}}, "-2": {"nearest_atoms_Å": {"Al": [1.89, 1.89, 1.93, 1.94]}, "largest_move_of_a_host_atom_Å": 0.61, "the_cell's_moment_μB": 1, "moment_on_the_guest_μB": 0.01, "highest_filled_orbital": {"eV": 0.1, "percent_on_the_guest": 3}, "lowest_empty_orbital": {"eV": 0.48, "percent_on_the_guest": 1}}, "-3": {"nearest_atoms_Å": {"Al": [1.92, 1.92, 1.92, 1.92]}, "largest_move_of_a_host_atom_Å": 0.6, "the_cell's_moment_μB": 0, "highest_filled_orbital": {"eV": 0.31, "percent_on_the_guest": 2}, "lowest_empty_orbital": {"eV": 1.62, "percent_on_the_guest": 1}}}}, "HSE06": {"moments_and_shares": "Hirshfeld's and Voronoi's, in our DFT code", "by_charge": {"+1": {"nearest_atoms_Å": {"Al": [1.81, 1.82], "Sb": [2.01], "As": [3.44]}, "largest_move_of_a_host_atom_Å": 0.84, "the_cell's_moment_μB": 0, "highest_filled_orbital": {"eV": -0.36, "percent_on_the_guest": 6}, "lowest_empty_orbital": {"eV": 1.0, "percent_on_the_guest": 2}}, "0": {"nearest_atoms_Å": {"Al": [1.81, 1.82], "Sb": [2.03], "As": [3.46]}, "largest_move_of_a_host_atom_Å": 0.79, "the_cell's_moment_μB": 1, "moment_on_the_guest_μB": 0.03, "highest_filled_orbital": {"eV": 0.12, "percent_on_the_guest": 3}, "lowest_empty_orbital": {"eV": 1.24, "percent_on_the_guest": 4}}, "-2": {"nearest_atoms_Å": {"Al": [1.89, 1.89, 1.93, 1.94]}, "largest_move_of_a_host_atom_Å": 0.62, "the_cell's_moment_μB": 1, "moment_on_the_guest_μB": 0.01, "highest_filled_orbital": {"eV": 0.08, "percent_on_the_guest": 2}, "lowest_empty_orbital": {"eV": 0.74, "percent_on_the_guest": 1}}, "-3": {"nearest_atoms_Å": {"Al": [1.92, 1.92, 1.92, 1.92]}, "largest_move_of_a_host_atom_Å": 0.61, "the_cell's_moment_μB": 0, "highest_filled_orbital": {"eV": 0.26, "percent_on_the_guest": 2}, "lowest_empty_orbital": {"eV": 1.96, "percent_on_the_guest": 1}}}}, "DD-RSH-CAM": {"moments_and_shares": "Hirshfeld's and Voronoi's, in our DFT code", "by_charge": {"+1": {"nearest_atoms_Å": {"Al": [1.8, 1.81], "Sb": [2.01], "As": [3.44]}, "largest_move_of_a_host_atom_Å": 0.84, "the_cell's_moment_μB": 0, "highest_filled_orbital": {"eV": -0.37, "percent_on_the_guest": 3}, "lowest_empty_orbital": {"eV": 1.09, "percent_on_the_guest": 2}}, "0": {"nearest_atoms_Å": {"Al": [1.8, 1.81], "Sb": [2.02], "As": [3.46]}, "largest_move_of_a_host_atom_Å": 0.78, "the_cell's_moment_μB": 1, "moment_on_the_guest_μB": 0.03, "highest_filled_orbital": {"eV": 0.13, "percent_on_the_guest": 3}, "lowest_empty_orbital": {"eV": 1.32, "percent_on_the_guest": 3}}, "-2": {"nearest_atoms_Å": {"Al": [1.88, 1.89, 1.92, 1.94]}, "largest_move_of_a_host_atom_Å": 0.62, "the_cell's_moment_μB": 1, "moment_on_the_guest_μB": 0.01, "highest_filled_orbital": {"eV": 0.08, "percent_on_the_guest": 2}, "lowest_empty_orbital": {"eV": 0.85, "percent_on_the_guest": 1}}, "-3": {"nearest_atoms_Å": {"Al": [1.91, 1.91, 1.91, 1.91]}, "largest_move_of_a_host_atom_Å": 0.62, "the_cell's_moment_μB": 0, "highest_filled_orbital": {"eV": 0.28, "percent_on_the_guest": 1}, "lowest_empty_orbital": {"eV": 2.02, "percent_on_the_guest": 1}}}}}, "structure": {"host": {"relaxed_in": "r²SCAN+rVV10", "relaxed_by": "our DFT code", "cell": {"a": 4.179, "c": 5.918}, "sites": [["Al", "2g", 0, 0.5, 0.2691], ["Sb", "1a", 0, 0, 0], ["As", "1c", 0.5, 0.5, 0.5]], "starting_structure": "an ordered model of a disordered alloy, made by putting other elements into a structure from the Materials Project or the Crystallography Open Database and relaxing it with the learned potential PET-OMat"}, "defect_in_r²SCAN+rVV10": {"supercell_vectors_Å": [[-4.179, -8.358, -5.918], [4.179, -8.358, 5.918], [-8.358, 4.179, 5.918]], "the_16_nearest_atoms_from_the_guest_by_charge_Å": {"+1": [["Al", 0.01, 1.63, 0.8], ["Al", -0.01, -1.77, 0.44], ["Sb", -0.04, 0.6, -1.93], ["As", -2.14, -2.11, 1.67], ["As", 2.11, -2.12, 1.69], ["As", -2.2, 2.1, 1.73], ["As", 2.18, 2.15, 1.76], ["Al", 2.14, -0.02, 3.01], ["Al", -2.17, -0.03, 3.03], ["Al", 2.25, 0.06, -3.15], ["Sb", 0.02, 3.66, -1.43], ["Al", -2.33, 0.03, -3.17], ["Sb", -0.02, -3.89, -1.28], ["Sb", 4.08, 0.01, -1.29], ["Sb", -4.18, -0.04, -1.33], ["Sb", 0.0, 0.03, 4.52]], "0": [["Al", -0.01, -1.74, 0.49], ["Al", 0.0, 1.72, 0.62], ["Sb", -0.04, 0.37, -2.01], ["As", -2.14, -2.1, 1.72], ["As", 2.11, -2.13, 1.76], ["As", -2.16, 2.09, 1.75], ["As", 2.14, 2.13, 1.78], ["Al", 2.14, -0.01, 3.05], ["Al", -2.17, -0.02, 3.07], ["Al", 2.26, -0.03, -3.13], ["Al", -2.32, -0.05, -3.17], ["Sb", -0.01, 3.81, -1.25], ["Sb", -0.04, -3.85, -1.25], ["Sb", 4.09, -0.01, -1.25], ["Sb", -4.16, -0.05, -1.32], ["Sb", -0.01, 0.02, 4.58]], "-2": [["Al", -0.02, 1.6, -1.0], ["Al", -0.01, -1.6, -1.01], ["Al", 1.59, 0.01, 1.08], ["Al", -1.62, -0.01, 1.07], ["As", 2.15, 2.25, 0.05], ["As", 2.2, -2.22, 0.01], ["As", -2.21, -2.21, -0.01], ["As", -2.24, 2.19, 0.01], ["Sb", -0.03, 0.02, 3.18], ["Sb", -0.05, 0.0, -3.23], ["Sb", 3.91, 0.01, 2.83], ["Al", 4.15, 2.12, -1.34], ["Sb", -3.98, -0.01, 2.79], ["Sb", 0.01, -3.92, -2.88], ["Sb", -0.04, 3.93, -2.89], ["Al", -2.15, 4.19, 1.41]], "-3": [["Al", 1.59, 0.02, 1.07], ["Al", -0.02, 1.61, -1.05], ["Al", -1.6, -0.01, 1.06], ["Al", 0.0, -1.6, -1.06], ["As", 2.2, -2.2, 0.02], ["As", -2.21, -2.2, -0.01], ["As", 2.15, 2.26, 0.06], ["As", -2.23, 2.2, 0.01], ["Sb", -0.05, 0.01, -3.17], ["Sb", -0.03, 0.03, 3.19], ["Sb", 0.01, -3.94, -2.81], ["Sb", 3.92, 0.02, 2.86], ["Al", 4.15, 2.13, -1.32], ["Sb", -3.97, 0.0, 2.8], ["Sb", -0.04, 3.97, -2.81], ["Al", -2.15, -4.18, 1.39]]}}}, "notes": {"on all the methods": ["Charges from +3 to −3 were calculated, in a supercell of 48 atoms whose images lie 11.1 Å apart. There, at one mean-value k-point, away from Γ, VASP relaxed 200 defect structures with PBEsol, and then, with r²SCAN+rVV10, the best at each charge that the defect held. A relaxation stops, often at its first step in the second functional, once it is predicted to gain under 4 meV more in the first or 8 meV in the second (16 after its first step), and that gain is counted. One that runs out of steps may have up to 50 meV left. The size correction (after Kumagai and Oba) uses a static permittivity of 11.1 to 11.2 by axis. Of the structures in PBEsol, 132 began from random places, at charges of +2, +1, 0, −1, −2 and −3, and 54 of these came to no usable end. An earlier best structure at each such charge was also relaxed further in PBEsol, towards a tolerance of 0.2 meV. Where PBEsol left other forms near the best there, the lowest few were relaxed in r²SCAN+rVV10 too. Last, six in PBEsol began from the best structure of a nearby charge. That stage, with its finds carried to nearby charges, lowered the first supercell's own state by 0.07 eV at +2. Its best at +3 was so far from stable in PBEsol that it was taken no further.", "Only its likeliest places and some random ones were calculated, so a lower one may have been missed.", "A guest that takes a host atom's site, and leaves that atom between the others, can count as this defect too, but the search often misses such forms. The values aren't compared with those of the two as separate defects, which may cost less.", "Only the nearest neighbours are listed, so longer bonds may be left out.", "Every value leaves out spin–orbit coupling, which in r²SCAN+rVV10 narrows the host's gap by 0.17 eV (17%).", "The host was relaxed with its symmetry kept. On a coarser k-mesh that both codes took, VASP's gap with the supercell's PAW files differs from our DFT code's in HSE06 by +0.025 eV (+1.9%), and in DD-RSH-CAM by +0.101 eV (+7.2%). The conduction-band bottom is set by our DFT code's gap, so depths below it from VASP's cells would change by as much against VASP's own.", "DD-RSH-CAM's share of exact exchange comes from the electronic permittivity in r²SCAN, and wasn't made self-consistent. Fitted to the screening in the random-phase approximation on r²SCAN's bands, its inverse range is 1.17 Å⁻¹.", "The search can still miss a lower structure. In 91 settled defects of a random sample, twelve further random starting structures at each charge that they held lowered the least energy at some Fermi level by over 0.1 eV in 11, in r²SCAN's first supercell. The median of those falls was 0.4 eV (17% of the gap), and the largest 1.9 eV. Counting unstable charges too, 27 of 424 states fell by over 0.1 eV. This record's search had one more round than was tested there, and how often that still misses a structure wasn't measured.", "At a charge of +2, the search's last stage replaced its earlier state, for a gain of under 0.5 eV. That earlier state could still be the lower in a larger supercell or a hybrid.", "To scale any error here, 0.1 eV is 7.5% of this crystal's gap in HSE06. The tests and other runs of ours that the methods' notes cite mostly used earlier builds of the programs."], "on r²SCAN+rVV10": ["Aligned by the mean electrostatic potential, HSE06's valence-band top lies 0.25 eV below r²SCAN+rVV10's, and its conduction-band bottom 0.06 eV above r²SCAN+rVV10's, whose gap is 1.02 eV with the supercell's settings. Unless it is said below, a deep level stays put while those edges move, so its depth changes by that edge's shift.", "With r²SCAN+rVV10, VASP also relaxed the states that are stable or nearly so in a larger supercell, of 96 atoms whose images lie 14.5 Å apart, and corrected them likewise. That changed their energies by +0.08 eV at +1, +0.06 eV at 0, +0.22 eV at −1, +0.07 eV at −2 and −0.02 eV at −3. In that cell they and the perfect crystal were last relaxed with four k-points in place of one, which by itself changed their energies by up to 0.02 eV, except that a state with a trapped or a widely spread carrier kept one, and takes that change from a state without it. The results include those changes, while the structures and the relaxation that follows a capture are the first cell's. Any other charge takes the change of the nearest one that was repeated. Counting from the valence-band top, the first cell alone gave (+1/0) at 0.37 eV; (0/−2) at 0.93 eV; (−2/−3) at 1.19 eV.", "The level (0/−2) takes more than one electron at once (negative U), and there the charge −1 lies 0.57 eV higher.", "At a charge of −3, it has 4 Al at 1.92 Å. At a charge of −2, with one unpaired electron and 71% of the atoms' spin on three Sb, it has 4 Al at 1.89 to 1.94 Å. At a charge of 0, with one unpaired electron and 57% of the atoms' spin on one Sb, it has 2 Al at 1.82 Å and 1 Sb at 2.04 Å, and one Sb atom has moved 0.8 Å away from it. At a charge of +1, it has 2 Al at 1.82 Å and 1 Sb at 2.02 Å, and one Sb atom has moved 0.8 Å away from it, and two Sb have formed a bond of 3.11 Å.", "These energies put the crystal 37 meV per atom above its competing phases of other formulas, so it is taken as level with them, which narrows the chemical potentials' range or fixes them. From its element at 0 K, whatever else that would form, it costs 2.87 eV less.", "At a charge of +1 the defect can capture an electron from the conduction-band bottom, which frees 0.98 eV. The atoms then move, by 4.5 amu^½ Å in mass-weighted distance, and give 0.40 eV to phonons, so the emission peaks at 0.58 eV. Of that relaxation, 0.02 eV is the correction for the cell's size, mostly for the ions' polarisation beyond it. The motion and its forces are only those within the cell. By the forces that set off that motion, the phonons' mean energy is 25 meV, and so the Huang–Rhys factor is 16. That makes the band 0.23 eV wide at half its height in the cold, and 0.35 eV at 300 K. The two states' parabolas cross 0.21 eV up, which is the classical barrier to capture without light. Any error in HSE06's gap passes into these energies. Stiff modes rule the phonons' mean energy, so the Huang–Rhys factor is a lower bound. In our tests of an earlier version of this method in GaN, emission peaks were 0.15 to 0.9 eV too low, or 4 to 26% of its gap.", "That near the conduction-band bottom, and at so high a charge, (−2/−3) may not lie in the gap at all, given the error of the correction for the cell's size.", "N₂ is taken as no richer than at 1000 K and 1 bar, and all else is at 0 K.", "At a charge of +2, where it isn't stable, the last carriers may be the band's own, which only so small a cell holds near the defect.", "The chemical potentials rest on energies at 0 K in r²SCAN+rVV10, by our DFT code, of the elements, the host and any competing phases, each relaxed within its symmetry and searched for lower magnetic states in small cells. Those phases were picked from lists of known and predicted crystals by earlier calculations and learned potentials' estimates, so one may have been missed. Unmeasured cells that seem to be only the host with a little of the guest weren't counted."], "on HSE06": ["Our DFT code then relaxed the perfect cell and eight of the defect's structures in HSE06, on the same lattice but without dispersion forces. The perfect cell's atoms moved by up to 0.01 Å, which gained 0.01 eV, and the defect's structures were given the same moves beforehand. The valence-band top and the gap of 1.34 eV are HSE06's by our DFT code for the crystal's own cell, whose atoms were relaxed likewise, but on a k-mesh and with its symmetry kept. That widened the gap by 0.01 eV.", "At each structure's end our DFT code searched for a lower electronic state, with the net spin free. The atoms were held in that search, so it can miss a state that is lower only once they have moved. For the states that count it found none more than 0.03 eV lower.", "With r²SCAN+rVV10, VASP also relaxed the states that are stable or nearly so in a larger supercell, of 96 atoms whose images lie 14.5 Å apart, and corrected them likewise. That changed their energies by +0.08 eV at +1, +0.06 eV at 0, +0.22 eV at −1, +0.07 eV at −2 and −0.02 eV at −3. In that cell they and the perfect crystal were last relaxed with four k-points in place of one, which by itself changed their energies by up to 0.02 eV, except that a state with a trapped or a widely spread carrier kept one, and takes that change from a state without it. HSE06 wasn't run in that cell, and its energies at those charges are given the same changes. Any other charge takes the change of the nearest one that was repeated.", "As the Fermi level rises through the gap, the defect's charge goes from +1 to 0, then −2, then −3. (+1/0) lies 0.35 eV above the valence-band top and 0.99 eV below the conduction-band bottom. (0/−2) lies 0.97 eV above the valence-band top and 0.37 eV below the conduction-band bottom. It takes more than one electron at once (negative U), and there the charge −1 lies 0.48 eV higher. (−2/−3) lies 0.99 eV above the valence-band top and 0.35 eV below the conduction-band bottom.", "Counting from the valence-band top, the study from r²SCAN+rVV10's energies, in HSE06's gap of 1.33 eV on r²SCAN's structure, has (+1/0) at 0.35 eV; (0/−2) at 0.93 eV; (−2/−3) at 1.10 eV.", "At a charge of −3, it has 4 Al at 1.92 Å. At a charge of −2, with one unpaired electron and 62% of the atoms' spin on three Sb, it has 4 Al at 1.89 to 1.94 Å. At a charge of 0, with one unpaired electron and 49% of the atoms' spin on one Sb, it has 2 Al at 1.81 Å and 1 Sb at 2.03 Å, and one Sb atom has moved 0.8 Å away from it. At a charge of +1, it has 2 Al at 1.81 Å and 1 Sb at 2.01 Å, and one Sb atom has moved 0.8 Å away from it, and two Sb have formed a bond of 3.09 Å.", "The defect's own relaxation in HSE06 gained 0.03 eV at +2, 0.02 eV at +1, 0.02 eV at 0, 0.01 eV at −1, 0.01 eV at −2 and 0.02 eV at −3.", "The following capture's numbers are only for information, and aren't settled, since one of its two states isn't counted as stable. At a charge of −1 the defect can capture an electron from the conduction-band bottom, which frees 0.85 eV. The atoms then move, by 2.1 amu^½ Å in mass-weighted distance, and give 0.16 eV to phonons, so the emission peaks at 0.69 eV. Of that relaxation, 0.03 eV is the correction for the cell's size, mostly for the ions' polarisation beyond it. The motion and its forces are only those within the cell. By the forces that set off that motion, the phonons' mean energy is 33 meV, and so the Huang–Rhys factor is 4.7. That makes the band 0.17 eV wide at half its height in the cold, and 0.23 eV at 300 K. The two states' parabolas cross 0.77 eV up, which is the classical barrier to capture without light. Any error in HSE06's gap passes into these energies. This capture is at the level (−1/−2), 0.49 eV above the valence-band top and 0.85 eV below the conduction-band bottom. That isn't among the levels above, since the state at a charge of −1 misses being stable by 0.48 eV where it comes nearest. In that state, with two unpaired electrons and 66% of the atoms' spin on six Sb, it has 4 Al at 1.90 Å.", "The search can miss holes that are trapped on separate anions, and the hybrid was given a further start for them only where its notes say so, on one choice of atoms. So a state with several holes may lie lower than any here, by some tenths of an eV or more, which would move or add levels on the valence band's side."], "on DD-RSH-CAM": ["Our DFT code then relaxed the perfect cell and eight of the defect's structures in DD-RSH-CAM, on the same lattice but without dispersion forces. The perfect cell's atoms moved by up to 0.01 Å, which gained 0.01 eV, and the defect's structures were given the same moves beforehand. The valence-band top and the gap of 1.42 eV are DD-RSH-CAM's by our DFT code for the crystal's own cell, whose atoms were relaxed likewise, but on a k-mesh and with its symmetry kept. That widened the gap by 0.01 eV. DD-RSH-CAM's share of exact exchange falls from 100% at short range to 11% at long range, which is the inverse of the crystal's electronic permittivity, and is half way between at 0.4 Å.", "At each structure's end our DFT code searched for a lower electronic state, with the net spin free. The atoms were held in that search, so it can miss a state that is lower only once they have moved. For the states that count it found none more than 0.03 eV lower.", "With r²SCAN+rVV10, VASP also relaxed the states that are stable or nearly so in a larger supercell, of 96 atoms whose images lie 14.5 Å apart, and corrected them likewise. That changed their energies by +0.08 eV at +1, +0.06 eV at 0, +0.22 eV at −1, +0.07 eV at −2 and −0.02 eV at −3. In that cell they and the perfect crystal were last relaxed with four k-points in place of one, which by itself changed their energies by up to 0.02 eV, except that a state with a trapped or a widely spread carrier kept one, and takes that change from a state without it. DD-RSH-CAM wasn't run in that cell, and its energies at those charges are given the same changes. Any other charge takes the change of the nearest one that was repeated.", "As the Fermi level rises through the gap, the defect's charge goes from +1 to 0, then −2, then −3. (+1/0) lies 0.41 eV above the valence-band top and 1.01 eV below the conduction-band bottom. (0/−2) lies 0.98 eV above the valence-band top and 0.45 eV below the conduction-band bottom. It takes more than one electron at once (negative U), and there the charge −1 lies 0.41 eV higher. (−2/−3) lies 1.05 eV above the valence-band top and 0.37 eV below the conduction-band bottom.", "Counting from the valence-band top, the study from r²SCAN+rVV10's energies, in HSE06's gap of 1.3 eV, has (+1/0) at 0.35 eV; (0/−2) at 0.93 eV; (−2/−3) at 1.10 eV. That puts (+1/0) 0.98 eV, (0/−2) 0.40 eV and (−2/−3) 0.23 eV below HSE06's conduction-band bottom.", "At a charge of −3, it has 4 Al at 1.91 Å. At a charge of −2, with one unpaired electron and 62% of the atoms' spin on three Sb, it has 4 Al at 1.88 to 1.94 Å. At a charge of 0, with one unpaired electron and 48% of the atoms' spin on one Sb, it has 2 Al at 1.81 Å and 1 Sb at 2.02 Å, and one Sb atom has moved 0.8 Å away from it. At a charge of +1, it has 2 Al at 1.81 Å and 1 Sb at 2.01 Å, and one Sb atom has moved 0.8 Å away from it, and two Sb have formed a bond of 3.09 Å.", "The defect's own relaxation in DD-RSH-CAM gained 0.03 eV at +2, 0.02 eV at +1, 0.02 eV at 0, 0.03 eV at −1, 0.02 eV at −2 and 0.03 eV at −3.", "The following capture's numbers are only for information, and aren't settled, since one of its two states isn't counted as stable. At a charge of −1 the defect can capture an electron from the conduction-band bottom, which frees 0.86 eV. The atoms then move, by 2.0 amu^½ Å in mass-weighted distance, and give 0.15 eV to phonons, so the emission peaks at 0.71 eV. Of that relaxation, 0.03 eV is the correction for the cell's size, mostly for the ions' polarisation beyond it. The motion and its forces are only those within the cell. By the forces that set off that motion, the phonons' mean energy is 34 meV, and so the Huang–Rhys factor is 4.3. That makes the band 0.17 eV wide at half its height in the cold, and 0.22 eV at 300 K. The two states' parabolas cross 0.87 eV up, which is the classical barrier to capture without light. Any error in DD-RSH-CAM's gap passes into these energies. This capture is at the level (−1/−2), 0.56 eV above the valence-band top and 0.86 eV below the conduction-band bottom. That isn't among the levels above, since the state at a charge of −1 misses being stable by 0.41 eV where it comes nearest. In that state, with two unpaired electrons and 65% of the atoms' spin on six Sb, it has 4 Al at 1.90 Å.", "The search can miss holes that are trapped on separate anions, and the hybrid was given a further start for them only where its notes say so, on one choice of atoms. So a state with several holes may lie lower than any here, by some tenths of an eV or more, which would move or add levels on the valence band's side."]}, "run_times": ["HSE06 single point, with a search for lower states, in our DFT code, 2 runs (48 to 49 atoms): 284 to 434 s each on 8 vCPUs (AMD EPYC, Intel Xeon).", "HSE06 relaxation, with a search for lower states, in our DFT code, 9 runs (48 to 49 atoms): 131 to 1,782 s each on 8 vCPUs (AMD EPYC, Intel Xeon).", "HSE06 band edges of the host in our DFT code, 2 runs (4 atoms): 21 s each on 16 vCPUs (Intel Xeon).", "HSE06 relaxation of the host's own cell in our DFT code (4 atoms): 9 s on 8 vCPUs (AMD EPYC).", "DD-RSH-CAM single point, with a search for lower states, in our DFT code, 2 runs (48 to 49 atoms): 537 to 690 s each on 8 vCPUs (Intel Xeon).", "DD-RSH-CAM relaxation, with a search for lower states, in our DFT code, 9 runs (48 to 49 atoms): 558 to 2,530 s each on 8 vCPUs (AMD EPYC, Intel Xeon).", "DD-RSH-CAM band edges of the host in our DFT code, 2 runs (4 atoms): 25 to 28 s each on 16 vCPUs (Intel Xeon).", "DD-RSH-CAM relaxation of the host's own cell in our DFT code (4 atoms): 16 s on 8 vCPUs (Intel Xeon).", "HSE06 single point of a reference in our DFT code (2 atoms): 8 s on 8 vCPUs (AMD EPYC).", "r²SCAN+rVV10 single point, with a search for lower states, in our DFT code, 5 runs (48 to 49 atoms): 68 to 238 s each on 8 vCPUs (Intel Xeon).", "r²SCAN+rVV10 single point of a reference in our DFT code (2 atoms): 3 s on 8 vCPUs (AMD EPYC).", "G₀W₀ of the host in our DFT code (4 atoms): 15 s on 16 vCPUs (Intel Xeon).", "G₀W₀ of a doped supercell in our DFT code, 2 runs (49 atoms): 66 to 158 s each on 16 vCPUs (AMD EPYC, Intel Xeon)."]}